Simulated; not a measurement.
{"formula": "Na2CeCuCl8", "space_group": "P-1", "property": "refractive index and optical absorption", "method": {"name": "r²SCAN+rVV10 by independent particles, moved to HSE06's gap, without excitons, local fields, phonons or spin–orbit coupling", "program": "dft", "known_error": "We have no test on magnets, and in our tests on 54 other crystals with direct gaps over 1.2 eV, it missed the refractive index measured below the gap by 3% on average."}, "notes": ["The onsets share the error of HSE06's gap. In our tests on 44 magnetic insulators of 3d metals, HSE06 missed the measured gap, mostly an edge of absorption, by 0.7 eV on average, and was usually too wide.", "The remaining notes are on the crystal's structure and ground state.", "r²SCAN binds monovalent Cu in halides too weakly against divalent Cu and the metal, by 0.3 to 0.5 eV for each Cu atom in our tests against measurement. So it makes the real CuCl, CuBr and CuI unstable, and halides with less Cu too stable.", "Without a U, the gap in r²SCAN+rVV10 of a compound with moments on an open d shell can be several times too narrow.", "r²SCAN+rVV10 can choose the wrong magnetic order, or give one to a crystal that really has none."], "caution": "Some of these results are doubtful; see the notes after them.", "values": {"refractive_index_at_long_wavelengths": 1.87, "electronic_permittivity": 3.51, "refractive_index_at_589_nm": 2.0, "refractive_index_at_589_nm_by_polarisation": {"at 40° from a": 1.85, "at 38° from b": 2.03, "at 26° from c": 2.11}, "birefringence_at_long_wavelengths": 0.18, "birefringence_at_589_nm": 0.262, "abbe_number": null, "onset_of_direct_absorption_at_1_per_μm_eV": 2.51, "onset_above_band_gap_eV": 0.11, "onset_of_direct_absorption_at_10_per_μm_eV": 3.32, "direct_absorption_at_589_nm_per_μm": 0, "efficiency_of_an_ideal_solar_cell_0.5_μm_thick_by_direct_absorption_percent": 12.3}, "structure": {"cell": {"a": 6.104, "b": 6.32, "c": 7.888, "alpha": 86.11, "beta": 85.85, "gamma": 85.48}, "sites": [["Na", "2i", 0.483, 0.48, 0.2726], ["Ce", "1a", 0, 0, 0], ["Cu", "1b", 0, 0, 0.5], ["Cl", "2i", 0.2119, 0.1348, 0.2596], ["Cl", "2i", 0.2215, 0.6988, 0.5069], ["Cl", "2i", 0.2528, 0.6494, 0.0039], ["Cl", "2i", 0.2579, 0.1642, 0.7593]], "relaxed_in": "r²SCAN+rVV10", "starting_structure": "a calculated one from the Alexandria database"}, "ground_state": {"method": "r²SCAN+rVV10", "program": "dft", "energy_above_hull_meV_per_atom": 53, "magnetic_order": "antiferromagnetic"}, "notes_on_the_results": {"notes": ["Every transition is moved up by 1.35 eV, which makes the least direct gap 2.39 eV, as in HSE06. That is also its band gap.", "The transition across r²SCAN+rVV10's least direct gap is forbidden or nearly so: its Kane energy 2|p|²/m is under 0.01 eV. No transition at that point up to 3.0 eV higher has a mean Kane energy of 1 eV.", "Some polarisation reaches 1 per μm at 2.46 eV, and at 2.58 eV all of them do, a spread of 0.12 eV. The first polarisation lies at 41° from b and the last nearly perpendicular to the bc plane, 53° apart.", "Up to 9 eV, the mean ε₂, smoothed by 0.1 eV, has peaks of 2.0 at 3.7 eV, 1.5 at 4.4 eV, 2.1 at 5.5 eV and 2.1 at 7.8 eV.", "The mean index rises by 0.3493 from 656 to 486 nm, for an Abbe number of 2.9, which doesn't count, since the crystal absorbs at or near those wavelengths.", "The mean indices, the absorption, its onsets and the efficiency are from n and k averaged over the three principal polarisations, whose permittivities are the eigenvalues of the complex tensor. The electronic permittivity is the mean of those eigenvalues in the static limit, and so needn't be the mean index squared.", "Sunlight (AM1.5G) offers 7.6 mA/cm² above the band gap of 2.39 eV, of which a film 500 nm thick on a mirror, with no reflection at its front, absorbs 6.4. With only the radiative loss of a perfect absorber with that gap, a film's efficiency would be 12.3%. That is as uncertain as the absorption near the edge.", "The shift exceeds the gap that it corrects, so the strength of the absorption near the edge is uncertain. Where that absorption is strong, the index is uncertain too, even at long wavelengths. In a magnet one shift for all transitions is crude, and those within an ion's own shell, which colour many such crystals, are missing. r²SCAN+rVV10 misplaces the f levels of Ce, so the transitions from or to them are unreliable."]}, "run_times": {"this_property": ["HSE06 single point with band energies (24 atoms, 18 k-points, bands at 6 k-points, spin-polarised): 8.6 min on 32 vCPUs (Intel Xeon).", "r²SCAN+rVV10 single point with independent-particle optics, 2 runs (24 atoms, 72 k-points, spin-polarised): 47 s (1 k-point for the optics, 60 empty bands) and 22 min (134 empty bands, k·p interpolation between the k-points) on 16 vCPUs (AMD EPYC).", "Together these used 11 vCPU-hours."]}}